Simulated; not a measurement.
{"formula": "C10H8N6O4Tl2", "space_group": "P2_1/c", "property": "relaxed structure and formation energy", "method": {"name": "r²SCAN+rVV10", "program": "our DFT code", "known_error": "On molecular and organic crystals with hydrogen in our tests, none with a Hubbard U, it put 14 formation energies 0.1 eV per atom below their measured enthalpies, and made volumes 5% too small, on average. Its competing phases and elements may have used any of our builds. Put on one zero, their energies agreed within 0.13 meV per atom in nine of ten, but about one magnetic run in fifty ended in another state."}, "notes": ["A learned potential took the relaxation's first steps, and DFT finished it. No distortion of lower symmetry was looked for, except any that an order of spins or orbitals brings, so the crystal may be unstable against one.", "The values with spin–orbit coupling rest on a further run, with no atom moved. All the others leave it out. In our tests on six compounds, our DFT code and VASP differed by 0.01 eV per atom on average in the coupling's effect on the formation energy.", "The hull is built from a list of measured and predicted phases of these elements, in the same method. Most of those were relaxed by a learned potential and then loosely by DFT, which in a few left the potential's cell as it was.", "Without spin–orbit coupling, which lowers free atoms of Tl, Pb, Bi and Po, the cohesive energy is too high.", "The formation energy leaves out zero-point energy, which matters with so much hydrogen.", "An organic compound can lie far above the hull and still keep, since its bonds change only over high barriers.", "The groups are judged by their atoms' distances, and leave out bonds to metals.", "A label such as C1 counts that element's sites, in the structure's order.", "The formation energy is relative to hcp Tl, graphite, O₂ molecules, N₂ molecules and H₂ molecules.", "Our list of phases has no other structure of this formula, so none was compared.", "The gap in r²SCAN+rVV10 is typically 20 to 30% too narrow, by our tests."], "structure": {"cell": {"a": 4.263, "b": 13.618, "c": 11.711, "beta": 102.07}, "sites": [["Tl", "4e", 0.2305, 0.1406, 0.4631], ["C", "4e", 0.0629, 0.7108, 0.7811], ["C", "4e", 0.2259, 0.6283, 0.7459], ["C", "4e", 0.3385, 0.6446, 0.6362], ["C", "4e", 0.4272, 0.0984, 0.0275], ["C", "4e", 0.4294, 0.5252, 0.378], ["O", "4e", 0.136, 0.5468, 0.901], ["O", "4e", 0.2854, 0.7282, 0.5924], ["N", "4e", 0.0795, 0.2245, 0.19], ["N", "4e", 0.2519, 0.5464, 0.8074], ["N", "4e", 0.4837, 0.5749, 0.5833], ["H", "4e", 0.1657, 0.098, 0.0149], ["H", "4e", 0.1673, 0.5314, 0.3594], ["H", "4e", 0.4869, 0.0414, 0.2014], ["H", "4e", 0.4857, 0.6712, 0.4451]], "relaxed_in": "r²SCAN+rVV10", "before_relaxation": {"source": "a measured one from the Crystallography Open Database", "space_group": "P2_1/c", "cell": {"a": 4.276, "b": 13.674, "c": 12.009, "beta": 99.35}, "sites": [["Tl", "4e", 0.2393, 0.1339, 0.4613], ["C", "4e", 0.053, 0.7113, 0.7812], ["C", "4e", 0.222, 0.6282, 0.7455], ["C", "4e", 0.331, 0.644, 0.6344], ["C", "4e", 0.43, 0.0987, 0.0276], ["C", "4e", 0.443, 0.5248, 0.3817], ["O", "4e", 0.165, 0.5534, 0.9058], ["O", "4e", 0.276, 0.7282, 0.5933], ["N", "4e", 0.091, 0.2259, 0.1907], ["N", "4e", 0.271, 0.5509, 0.8096], ["N", "4e", 0.466, 0.5756, 0.5814], ["H", "4e", 0.1956, 0.099, 0.0172], ["H", "4e", 0.209, 0.5298, 0.3649], ["H", "4e", 0.4722, 0.0398, 0.1883], ["H", "4e", 0.4945, 0.6648, 0.4476]]}}, "values": {"formation_energy_eV_per_atom": -0.116, "energy_above_hull_meV_per_atom": 363, "cohesive_energy_eV_per_atom": 4.8, "band_gap_eV": 2.15, "gap_is_direct": false, "least_direct_gap_eV": 2.17, "density_g_per_cm3": 3.42, "volume_Å3_per_atom": 11.08, "magnetic_order": "none", "formation_energy_with_spin_orbit_eV_per_atom": -0.103, "band_gap_with_spin_orbit_eV": 2.16, "least_direct_gap_with_spin_orbit_eV": 2.17, "covalent_groups_of_non_metals_per_formula_unit": {"C10H8N6O4": 1}, "dimensions_of_bonding": 3, "is_polar": false, "nearest_neighbours_Å": {"C–H": 1.08, "C–N": 1.16, "C–O": 1.25, "O–N": 1.29, "Tl–O": 2.66}, "neighbours": {"Tl": "5 O at 2.66 to 3.11 Å", "C1": "1 N at 1.16 Å and 1 C at 1.43 Å (N–C–C 177°)", "C2": "1 N at 1.32 Å and 2 C at 1.43 and 1.48 Å", "C3": "1 O at 1.25 Å, 1 N at 1.35 Å and 1 C at 1.48 Å", "C4 and C5": "2 H at 1.08 to 1.10 Å (109° apart), 1 N at 1.46 Å and 1 C at 1.52 Å (N–C–C 110 to 111°)", "O1": "1 N at 1.29 Å and 3 Tl (1 at 2.66, 1 at 2.77 and 1 at 3.11 Å)", "O2": "1 C at 1.25 Å and 2 Tl at 2.80 and 2.90 Å", "N1": "1 C at 1.16 Å", "N2": "1 O at 1.29 Å and 1 C at 1.32 Å (O–N–C 117°)", "N3": "3 C (1 at 1.35 and 2 at 1.46 Å)", "H1, H2, H3 and H4": "1 C at 1.08 to 1.10 Å"}, "shortest_distances_of_other_pairs_Å": {"Tl–N": 3.14}, "lowest_mixture_of_other_formulas": [{"formula": "C3H6N6", "space_group": "P2_1/c", "share_of_atoms": 0.417, "formation_energy_eV_per_atom": -0.23}, {"formula": "Tl2CO3", "space_group": "C2/m", "share_of_atoms": 0.2, "formation_energy_eV_per_atom": -1.243, "structure_is_from": "the Materials Project"}, {"formula": "C", "share_of_atoms": 0.2}, {"formula": "NH4CH2O2N", "space_group": "Ibam", "share_of_atoms": 0.183, "formation_energy_eV_per_atom": -0.731, "structure_is_from": "the Materials Project"}], "energy_above_that_mixture_meV_per_atom": 363}, "measured": ["Measured at 120 K: a = 4.276 Å, b = 13.674 Å, c = 12.009 Å and β = 99.35° (Cheadle et al., Dalton transactions, 2013; COD 7023815). The relaxed volume is 4.0% smaller. In the measured cell, the relaxed fractional coordinates put every atom within 0.19 Å of its measured place. One C atom's nearest N in the measured crystal lies at 1.32 Å, and in the relaxed one those two lie 1.35 Å apart. Either the calculation or the measurement may be at fault, since published coordinates are often much less sure than the cell."], "notes_on_the_results": {"notes": ["Through its 5 O, Tl shares edges with 4 Tl. That count leaves out C and N.", "No moments survive from a start with parallel spins.", "The band gap is indirect, from a point near k = (0.21, 0, 0.07) to the zone-boundary point k = (0, 0.5, 0). The least direct gap lies at a point near k = (0.03, 0, −0.13). Here k is in the reciprocal axes of the conventional cell."]}, "run_times": {"relaxation_and_ground_state": ["The learned potential PET-MAD, first guess at the structure, which DFT may not use (60 atoms): 23 s on 4 vCPUs (AMD EPYC).", "Our DFT code, r²SCAN+rVV10 single point, 2 runs (60 atoms): 8 s (12 k-points) and 21 s (20 k-points, spin-polarised) on 16 vCPUs (AMD EPYC).", "Our DFT code, r²SCAN+rVV10 relaxation, 2 runs (60 atoms): 20 s (56 k-points, 2 steps) and 48 s (20 k-points, 16 steps) on 16 vCPUs (AMD EPYC).", "Our DFT code, r²SCAN+rVV10 single point with band energies, 3 runs (60 atoms, 20 k-points): from 11 s (bands at 10 k-points) to 25 s (bands at 58 k-points) on 16 vCPUs (AMD EPYC), summing to 59 s.", "Our DFT code, r²SCAN+rVV10+SOC single point with band energies (60 atoms, 12 k-points, bands at 12 k-points): 29 s on 16 vCPUs (AMD EPYC).", "Together these used 51 vCPU-minutes."]}}